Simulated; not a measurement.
{"conductor": "Ir (fcc)", "space_group": "Fm-3m (225)", "shape": "a free-standing (100) film", "atoms_in_the_bare_cut's_repeat": "Ir16", "nominal_thickness_nm_at_r²SCAN's_lattice": 3.08, "series": ["The (100) films of Ir (fcc)", "Conductors' bare films of about 3 nm in thickness"], "about": "The ballistic conductance counts the channels that are open along the current, with the atoms at rest. It's the most that this perfect periodic structure could pass, with ideal contacts, and isn't a resistivity: a real line conducts far less once it's longer than a mean free path, and roughness can scatter its surface's states most.", "method": "Plane-wave PAW DFT in VASP, in r²SCAN, PBEsol, RPBE and PBEsol+SOC, at 450 eV, with the datasets Ir, about 15 Å of vacuum and no dipole correction. The structure is r²SCAN's, and in PBEsol and RPBE it's scaled evenly to that method's own bulk volume, without being relaxed again. PBEsol+SOC adds spin–orbit coupling to PBEsol's converged potential, without further self-consistency. The self-consistent run, which gives the work function, has a Gaussian smearing of 0.06 eV, and k-points that span 60 Å or more. In its fixed potential we took the bands and their slopes at 153 k-points in r²SCAN. Our own script then continued each level linearly across its cell of that mesh, found the chemical potential at 300 K, and averaged the number of open channels over the electrons' energies. The bulk's values are calculated likewise, along the same direction. The nominal thickness is that of a layer that holds the conductor's atoms at the bulk's mean volume for an atom. The excess energy is at 0 K, over as much of the bulk crystal as its atoms make. 1 fΩ m² is 10⁻¹⁵ Ω m², and one quantum is 77.5 µS.", "structure_found_by": "It's a flat cut through the crystal. It keeps r²SCAN's bulk lattice along its plane, in the shortest repeat. PBEsol relaxed all its atoms, both as cut and from a shaken start with no symmetry. The shaken one ended no lower, to within 6 meV, so r²SCAN then relaxed the other. Longer repeats and other packings weren't searched, so it needn't be the lowest form, and a real film might reconstruct or break up. r²SCAN's relaxation has 0.1 eV of smearing, and k-points that span 40 Å or more. With those it also tried a start with parallel moments and one with mixed signs. No moment of 0.1 μB stayed that lowers the cell by 3 meV, so the final runs start with no spin.", "tests": "Our sums gave free electrons' exact conductance within 1% in one, two and three dimensions, but they can miscount at a node or a small gap, usually upwards, unless the mesh there is very fine. Several metals' bulk conductances are within about 1% of those that a second code, our DFT code, gave by another method, and CoSi's and CuAl2's within 3%. A finer mesh moved most tested bulks' by at most about 1%. In seven films, of Cu, Ru, Mo, NiAl, MoP, CoSi and NbAs, a cutoff of 600 eV, 5 Å more vacuum, denser k-points or a finer mesh for the bands moved r²SCAN's conductance by at most 1.1%, its excess energy by 0.4% and its work function by 0.03 eV (0.7%). ", "lab_check": "The conductance hasn't been checked against measurements. The work functions missed our check, on 24 clean faces of ten elements, in films of 1.5 nm or more, against Derry, Kern and Worth's recommended values (as arXiv:1902.07811 quotes them). On average r²SCAN's were 0.28 eV (5.9%) off, PBEsol's 0.20 eV (4.2%) and RPBE's 0.41 eV (8.7%), mostly too low, where our mark was 5%. Their changes between faces were 38 to 43% off, against a mark of 35%, though about 89% had the right sign.", "results": {"r²SCAN": {"ballistic_conductance_along": {"[011]": {"in_quanta_of_2e2_over_h_per_nm_of_width": 65.6, "per_area_of_the_cross_section_per_fOhm_m2": 1.65, "the_bulk's_per_fOhm_m2": 2.01, "over_the_bulk's": 0.822, "quanta_with_the_chemical_potential_shifted_by_eV": {"-0.2": 64.2, "-0.1": 65.3, "+0.1": 68.3, "+0.2": 68.1}, "conductivity_over_the_bulk's_if_all_states_had_one_lifetime": 0.701}, "[001]": {"in_quanta_of_2e2_over_h_per_nm_of_width": 67.2, "per_area_of_the_cross_section_per_fOhm_m2": 1.69, "the_bulk's_per_fOhm_m2": 2.02, "over_the_bulk's": 0.835, "quanta_with_the_chemical_potential_shifted_by_eV": {"-0.2": 66.3, "-0.1": 67.5, "+0.1": 69.8, "+0.2": 69.6}, "conductivity_over_the_bulk's_if_all_states_had_one_lifetime": 0.701}}, "density_of_states_at_the_chemical_potential_per_eV_and_atom_of_the_conductor": 0.892, "the_bulk's_density_of_states": 0.876, "work_function_eV": 5.65, "excess_energy_eV_per_atom": 0.181, "excess_energy_per_nominal_surface_J_m2": 3.12}, "PBEsol": {"lengths_scaled_by": 0.9951, "ballistic_conductance_along": {"[011]": {"in_quanta_of_2e2_over_h_per_nm_of_width": 66.7, "per_area_of_the_cross_section_per_fOhm_m2": 1.69, "the_bulk's_per_fOhm_m2": 2.04, "over_the_bulk's": 0.825, "quanta_with_the_chemical_potential_shifted_by_eV": {"-0.2": 64.6, "-0.1": 65.9, "+0.1": 69.3, "+0.2": 68.2}, "conductivity_over_the_bulk's_if_all_states_had_one_lifetime": 0.7}, "[001]": {"in_quanta_of_2e2_over_h_per_nm_of_width": 68.3, "per_area_of_the_cross_section_per_fOhm_m2": 1.73, "the_bulk's_per_fOhm_m2": 2.06, "over_the_bulk's": 0.839, "quanta_with_the_chemical_potential_shifted_by_eV": {"-0.2": 66.5, "-0.1": 68.1, "+0.1": 70.6, "+0.2": 70.0}, "conductivity_over_the_bulk's_if_all_states_had_one_lifetime": 0.7}}, "density_of_states_at_the_chemical_potential_per_eV_and_atom_of_the_conductor": 0.926, "the_bulk's_density_of_states": 0.895, "work_function_eV": 5.69, "excess_energy_eV_per_atom": 0.189, "excess_energy_per_nominal_surface_J_m2": 3.3}, "RPBE": {"lengths_scaled_by": 1.0091, "ballistic_conductance_along": {"[011]": {"in_quanta_of_2e2_over_h_per_nm_of_width": 65.7, "per_area_of_the_cross_section_per_fOhm_m2": 1.64, "the_bulk's_per_fOhm_m2": 1.99, "over_the_bulk's": 0.821, "quanta_with_the_chemical_potential_shifted_by_eV": {"-0.2": 63.8, "-0.1": 64.9, "+0.1": 68.3, "+0.2": 67.1}, "conductivity_over_the_bulk's_if_all_states_had_one_lifetime": 0.693}, "[001]": {"in_quanta_of_2e2_over_h_per_nm_of_width": 67.4, "per_area_of_the_cross_section_per_fOhm_m2": 1.68, "the_bulk's_per_fOhm_m2": 2.01, "over_the_bulk's": 0.836, "quanta_with_the_chemical_potential_shifted_by_eV": {"-0.2": 65.9, "-0.1": 67.0, "+0.1": 69.8, "+0.2": 68.8}, "conductivity_over_the_bulk's_if_all_states_had_one_lifetime": 0.693}}, "density_of_states_at_the_chemical_potential_per_eV_and_atom_of_the_conductor": 1.0, "the_bulk's_density_of_states": 0.967, "work_function_eV": 5.41, "excess_energy_eV_per_atom": 0.155, "excess_energy_per_nominal_surface_J_m2": 2.62}, "PBEsol+SOC": {"lengths_scaled_by": 0.9951, "ballistic_conductance_along": {"[011]": {"in_quanta_of_2e2_over_h_per_nm_of_width": 59.5, "per_area_of_the_cross_section_per_fOhm_m2": 1.5, "the_bulk's_per_fOhm_m2": 1.94, "over_the_bulk's": 0.775, "quanta_with_the_chemical_potential_shifted_by_eV": {"-0.2": 57.9, "-0.1": 58.3, "+0.1": 59.7, "+0.2": 60.2}, "conductivity_over_the_bulk's_if_all_states_had_one_lifetime": 0.649}, "[001]": {"in_quanta_of_2e2_over_h_per_nm_of_width": 62.5, "per_area_of_the_cross_section_per_fOhm_m2": 1.58, "the_bulk's_per_fOhm_m2": 1.95, "over_the_bulk's": 0.81, "quanta_with_the_chemical_potential_shifted_by_eV": {"-0.2": 61.4, "-0.1": 61.8, "+0.1": 62.3, "+0.2": 63.3}, "conductivity_over_the_bulk's_if_all_states_had_one_lifetime": 0.649}}, "density_of_states_at_the_chemical_potential_per_eV_and_atom_of_the_conductor": 0.98, "the_bulk's_density_of_states": 0.91}}, "agreement_on_the_conductance_per_area": {"[011]": {"range_across_methods_as_percent_of_their_mean": 11, "it_is": "below the bulk's in every method"}, "[001]": {"range_across_methods_as_percent_of_their_mean": 9, "it_is": "below the bulk's in every method"}}, "inside_the_film": {"about": "In r²SCAN. The shares of the conductance along [011] weigh each state by its projections on the atoms' spheres, which favour d orbitals.", "layers": 16, "spacings_of_the_top_layers_in_the_bulk_and_here_A": [[1.926, 1.818], [1.926, 1.946], [1.926, 1.929]], "percent_of_the_conductance_by_layer_from_the_top": [["Ir", 7.6], ["Ir", 6.3], ["Ir", 5.7], ["Ir", 6.0], ["Ir", 5.9], ["Ir", 6.1], ["Ir", 6.3], ["Ir", 6.2], ["Ir", 6.2], ["Ir", 6.3], ["Ir", 6.1], ["Ir", 5.9], ["Ir", 6.0], ["Ir", 5.7], ["Ir", 6.3], ["Ir", 7.6]], "surface_states": {"about": "States with over three quarters of their weight within 5 Å of the outermost atoms. We haven't tested which of them are topological.", "percent_of_the_conductance": 3, "percent_of_the_atoms_that_lie_there": 38}}, "structure_in_r²SCAN": {"repeat_A": [[2.724, 0.0, 0.0], [0.0, 2.724, 0.0]], "currents'_directions": {"[011]": [1.0, 0.0, 0.0], "[001]": [0.707, 0.707, 0.0]}, "atoms_A": [["Ir", 1.362, 1.362, 7.592], ["Ir", 0.0, 0.0, 9.411], ["Ir", 1.362, 1.362, 11.357], ["Ir", 0.0, 0.0, 13.286], ["Ir", 1.362, 1.362, 15.209], ["Ir", 0.0, 0.0, 17.133], ["Ir", 1.362, 1.362, 19.063], ["Ir", 0.0, 0.0, 20.988], ["Ir", 1.362, 1.362, 22.912], ["Ir", 0.0, 0.0, 24.837], ["Ir", 1.362, 1.362, 26.767], ["Ir", 0.0, 0.0, 28.691], ["Ir", 1.362, 1.362, 30.614], ["Ir", 0.0, 0.0, 32.543], ["Ir", 1.362, 1.362, 34.489], ["Ir", 0.0, 0.0, 36.308]]}, "run_times": ["r²SCAN relaxation of a bulk crystal, in VASP, 2 runs (1 atoms): 13 to 29 s each on 16 vCPUs (AMD EPYC).", "r²SCAN bands of a bulk crystal, in VASP (1 atoms): 200 s on 16 vCPUs (AMD EPYC).", "PBEsol relaxation of a bulk crystal, in VASP, 2 runs (1 atoms): 6 to 26 s each on 16 vCPUs (AMD EPYC).", "PBEsol bands of a bulk crystal, in VASP (1 atoms): 95 s on 16 vCPUs (AMD EPYC).", "RPBE relaxation of a bulk crystal, in VASP, 2 runs (1 atoms): 7 to 15 s each on 16 vCPUs (AMD EPYC).", "RPBE bands of a bulk crystal, in VASP (1 atoms): 379 s on 16 vCPUs (AMD EPYC).", "PBEsol bands with spin–orbit coupling of a bulk crystal, in VASP (1 atoms): 740 s on 16 vCPUs (AMD EPYC).", "PBEsol relaxation of a film, in VASP, 2 runs (16 atoms): 736 to 2,372 s each on 16 vCPUs (AMD EPYC, Intel Xeon).", "r²SCAN relaxation of a film, in VASP (16 atoms): 2,249 s on 16 vCPUs (AMD EPYC).", "r²SCAN single point of a film, in VASP, 2 runs (16 atoms): 2,023 to 2,277 s each on 16 vCPUs (AMD EPYC, Intel Xeon).", "r²SCAN bands of a film, in VASP (16 atoms): 3,892 s on 16 vCPUs (Intel Xeon).", "r²SCAN single point of a bulk crystal, in VASP (1 atoms): 42 s on 16 vCPUs (Intel Xeon).", "PBEsol bands of a film, in VASP (16 atoms): 965 s on 16 vCPUs (AMD EPYC).", "PBEsol single point of a bulk crystal, in VASP (1 atoms): 30 s on 16 vCPUs (Intel Xeon).", "RPBE bands of a film, in VASP (16 atoms): 795 s on 16 vCPUs (Intel Xeon).", "RPBE single point of a bulk crystal, in VASP (1 atoms): 15 s on 16 vCPUs (AMD EPYC).", "PBEsol bands with spin–orbit coupling of a film, in VASP (16 atoms): 4,103 s on 16 vCPUs (AMD EPYC)."]}